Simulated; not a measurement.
{"formula": "Zr2NiPdCu2Ga2", "space_group": "P-4m2", "property": "relaxed structure and formation energy", "method": {"name": "r²SCAN", "program": "dft", "known_error": "On alloys and other crystals with few anions or none in our tests, it missed measured formation enthalpies by 0.05 eV per atom and volumes by 1.5% on average. Its competing phases and elements may have used any of our builds. Put on one zero, their energies agreed within 0.13 meV per atom in nine of ten, but about one magnetic run in fifty ended in another state."}, "notes": ["A learned potential took the relaxation's first steps, and DFT finished it. No distortion of lower symmetry was looked for, except any that an order of spins or orbitals brings, so the crystal may be unstable against one.", "The hull is built from a list of measured and predicted phases of these elements, in the same method. Most of those were relaxed by a learned potential and then loosely by DFT, which in a few left the potential's cell as it was.", "In our tests the cohesive energies of 22 transition metals missed by 0.4 eV per atom on average, and a compound carries its elements' errors in proportion.", "The states at the Fermi level are averaged over about 0.1 eV.", "A label such as Cu1 counts that element's sites, in the structure's order.", "Our list of phases has no other structure of this formula, so none was compared."], "values": {"formation_energy_eV_per_atom": -0.501, "energy_above_hull_meV_per_atom": 70, "cohesive_energy_eV_per_atom": 4.7, "band_gap_eV": 0.0, "states_at_fermi_level_per_eV_per_atom": 0.34, "unenhanced_sommerfeld_coefficient_mJ_per_K2_per_mol_of_atoms": 0.8, "density_g_per_cm3": 8.5, "volume_Å3_per_atom": 15.0, "magnetic_order": "none", "dimensions_of_bonding": 3, "is_polar": false, "nearest_neighbours_Å": {"Zr–Cu": 2.65, "Zr–Ni": 2.65, "Cu–Ga": 2.66, "Ni–Ga": 2.66, "Pd–Ga": 2.72}, "neighbours": {"Zr": "2 Ni at 2.65 Å, 4 Cu (2 at 2.65 and 2 at 2.74 Å), 2 Pd at 2.74 Å and 5 Ga (1 at 3.02 and 4 at 3.08 Å)", "Ni": "4 Zr at 2.65 Å, 4 Ga at 2.66 Å and 6 Cu (4 at 3.08 and 2 at 3.15 Å)", "Pd": "4 Ga at 2.72 Å, 4 Zr at 2.74 Å and 6 Cu (4 at 3.08 and 2 at 3.15 Å)", "Cu1": "4 Zr at 2.65 Å, 4 Ga at 2.66 Å, 4 Ni at 3.08 Å and 2 Pd at 3.15 Å", "Cu2": "4 Ga at 2.72 Å, 4 Zr at 2.74 Å, 4 Pd at 3.08 Å and 2 Ni at 3.15 Å", "Ga": "2 Ni at 2.66 Å, 4 Cu (2 at 2.66 and 2 at 2.72 Å), 2 Pd at 2.72 Å and 5 Zr (1 at 3.02 and 4 at 3.08 Å)"}, "lowest_mixture_of_other_formulas": [{"formula": "ZrPdCu4", "space_group": "F-43m", "share_of_atoms": 0.375, "formation_energy_eV_per_atom": -0.342, "structure_is_from": "OQMD"}, {"formula": "ZrNiGa2", "space_group": "Cmcm", "share_of_atoms": 0.25, "formation_energy_eV_per_atom": -0.641, "structure_is_from": "Alexandria"}, {"formula": "ZrNiGa", "space_group": "P-62m", "share_of_atoms": 0.188, "formation_energy_eV_per_atom": -0.691, "structure_is_from": "the Materials Project"}, {"formula": "ZrPdGa", "space_group": "P2_1/m", "share_of_atoms": 0.188, "formation_energy_eV_per_atom": -0.814, "structure_is_by_analogy": true}], "energy_above_that_mixture_meV_per_atom": 70}, "structure": {"cell": {"a": 4.361, "c": 6.307}, "sites": [["Zr", "2g", 0, 0.5, 0.2378], ["Ni", "1a", 0, 0, 0], ["Pd", "1c", 0.5, 0.5, 0.5], ["Cu", "1b", 0.5, 0.5, 0], ["Cu", "1d", 0, 0, 0.5], ["Ga", "2g", 0, 0.5, 0.7585]], "relaxed_in": "r²SCAN", "before_relaxation": {"source": "a calculated one from the Open Quantum Materials Database", "space_group": "P-4m2", "cell": {"a": 4.409, "c": 6.333}, "sites": [["Zr", "2g", 0, 0.5, 0.2374], ["Ni", "1a", 0, 0, 0], ["Pd", "1c", 0.5, 0.5, 0.5], ["Cu", "1b", 0.5, 0.5, 0], ["Cu", "1d", 0, 0, 0.5], ["Ga", "2g", 0, 0.5, 0.7575]]}}, "notes_on_the_results": {"notes": ["The formation energy is relative to ω-Zr (lower in r²SCAN than its usual form), ferromagnetic fcc Ni, fcc Pd (ferromagnetic in r²SCAN, unlike the real metal; the moments lower that metal by about 10 meV per Pd atom), fcc Cu and α-Ga.", "No lower state came from starting with parallel or opposed spins."]}, "run_times": {"relaxation_and_ground_state": ["The learned potential PET-OMat, first guess at the structure, which DFT may not use (8 atoms): 11 s on 4 vCPUs (AMD EPYC).", "r²SCAN single point, 9 runs: from 12 s (8 atoms, 256 k-points, light settings) to 40 s (16 atoms, 128 k-points, spin-polarised, light settings) on 4 vCPUs (AMD EPYC), summing to 3.8 min.", "r²SCAN single point (16 atoms, 128 k-points, spin-polarised, light settings): 19 s on 16 vCPUs (AMD EPYC).", "r²SCAN relaxation (8 atoms, 288 k-points, 5 steps): 25 s on 4 vCPUs (AMD EPYC).", "r²SCAN relaxation (8 atoms, 720 k-points, 5 steps): 14 s on 16 vCPUs (AMD EPYC).", "r²SCAN single point with band energies (8 atoms, 392 k-points, bands at 186 k-points): 39 s on 4 vCPUs (AMD EPYC).", "Together these used 29 vCPU-minutes."]}}